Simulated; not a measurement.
{"formula": "BiMnVO5", "space_group": "P-1", "property": "phonon spectrum", "method": {"name": "harmonic phonons by finite displacements in r²SCAN+U", "program": "The DFT code for the forces and phonopy 4.13 for the interpolation, with our own scripts for the force constants and sums", "known_error": "In our tests of r²SCAN on magnetic insulators, mostly with a U, the highest optical frequency at Γ, without any longitudinal shift, was typically 1% from the measured one and at worst 35% (17 crystals), and the entropy, which lacks the spins' part, up to 22% too low (4)."}, "notes": ["The force constants are from frozen waves at 8 distinct wavevectors, on a superlattice that is at least 10 Å across.", "The LO–TO splitting is from Born charges and ε∞ found by perturbation theory with PBEsol+U, on the crystal as relaxed in PBEsol+U, with a U of 3.9 eV on Mn and 2.4 eV on V, so the longitudinal modes and the highest frequency are less sure than the rest.", "The optical frequencies at Γ are without the shift of the longitudinal modes.", "The sums over the modes are given whether or not the crystal survives to each temperature, and leave out anharmonicity, thermal expansion and the spins' part.", "An instability between the calculated wavevectors could be missed, as could a weak one to a uniform strain.", "The Debye temperature is that of a Debye spectrum with the same mean frequency, and can lie far from the usual one, which rests on the sound waves.", "Wavevectors q are in the reciprocal axes of the conventional cell.", "The vibrations are calculated without spin–orbit coupling, which can shift them with such heavy atoms.", "The remaining notes are on the crystal's structure and ground state.", "In our tests on oxides, the gap in r²SCAN with a U missed measured ones by 0.5 eV on average, and was about as often too wide as too narrow.", "r²SCAN+U can choose the wrong magnetic order, or give one to a crystal that really has none."], "caution": "Some of these results are doubtful; see the notes after them.", "values": {"has_imaginary_modes": false, "highest_frequency_cm-1": 906, "optical_frequencies_at_gamma_cm-1": [61, 86, 102, 113, 113, 119, 133, 134, 147, 162, 174, 184, 191, 204, 204, 218, 226, 234, 237, 251, 255, 284, 307, 317, 337, 355, 357, 372, 379, 381, 387, 392, 415, 431, 462, 504, 561, 727, 743, 748, 785, 799, 809, 862, 867], "highest_longitudinal_frequency_at_gamma_cm-1": 906, "frequencies_at_zone_boundary_cm-1": {"q = (0, 1/2, 1/2)": [34, 60, 78, 81, 83, 99, 105, 116, 122, 129, 142, 164, 168, 188, 189, 193, 204, 211, 221, 223, 242, 252, 259, 267, 288, 295, 326, 332, 351, 359, 365, 379, 392, 394, 403, 423, 424, 462, 526, 557, 733, 745, 793, 801, 810, 854, 862, 868], "q = (0, 1/2, 0)": [42, 59, 59, 72, 77, 109, 113, 117, 129, 131, 137, 164, 167, 168, 174, 184, 192, 199, 216, 222, 240, 247, 250, 263, 301, 302, 327, 329, 343, 361, 375, 389, 395, 398, 400, 413, 430, 460, 556, 566, 721, 743, 752, 806, 807, 841, 862, 875], "q = (1/2, 1/2, 0)": [45, 65, 66, 70, 87, 108, 120, 124, 128, 129, 140, 147, 158, 170, 185, 189, 202, 208, 213, 216, 230, 239, 250, 263, 286, 294, 327, 334, 352, 362, 374, 377, 388, 392, 398, 416, 465, 474, 527, 532, 722, 743, 758, 777, 814, 822, 885, 891], "q = (0, 0, 1/2)": [47, 48, 62, 84, 94, 101, 106, 112, 124, 124, 137, 145, 163, 170, 179, 197, 213, 214, 224, 235, 252, 253, 256, 268, 294, 319, 321, 331, 342, 351, 357, 372, 384, 403, 415, 418, 457, 461, 510, 561, 733, 734, 788, 792, 811, 855, 862, 885], "q = (1/2, 0, 1/2)": [52, 58, 73, 83, 87, 104, 107, 119, 124, 133, 135, 136, 144, 175, 187, 202, 213, 224, 226, 228, 239, 243, 250, 268, 291, 319, 323, 334, 337, 351, 372, 374, 384, 400, 403, 425, 466, 473, 518, 531, 739, 749, 780, 796, 799, 817, 876, 896], "q = (1/2, 0, 0)": [53, 59, 61, 68, 81, 98, 108, 115, 122, 134, 144, 150, 152, 165, 186, 191, 195, 203, 220, 226, 234, 248, 254, 261, 291, 302, 324, 329, 352, 353, 367, 375, 381, 391, 415, 432, 468, 483, 520, 532, 723, 735, 768, 775, 816, 821, 876, 905], "q = (1/2, 1/2, 1/2)": [62, 64, 69, 77, 86, 105, 115, 122, 125, 127, 147, 149, 173, 176, 180, 184, 191, 219, 222, 237, 241, 246, 253, 263, 285, 313, 335, 339, 345, 352, 364, 378, 386, 391, 402, 403, 469, 472, 525, 536, 729, 754, 781, 802, 803, 810, 883, 888]}, "dispersion_cm-1": {"(ζ, 0, 0)": {"ζ = 0": [0, 0, 0, 61, 86, 106, 113, 115, 119, 133, 147, 150, 162, 174, 184, 192, 204, 204, 225, 226, 234, 250, 255, 263, 286, 307, 329, 337, 355, 357, 375, 379, 387, 392, 400, 415, 462, 463, 511, 561, 727, 745, 748, 791, 809, 832, 862, 896], "ζ = 1/4*": [29, 37, 60, 66, 85, 97, 110, 113, 123, 133, 143, 147, 159, 172, 183, 192, 199, 204, 220, 227, 235, 249, 260, 261, 290, 300, 325, 334, 354, 357, 368, 379, 382, 393, 405, 424, 465, 472, 514, 551, 725, 737, 759, 787, 813, 826, 869, 900], "ζ = 1/2": [53, 59, 61, 68, 81, 98, 108, 115, 122, 134, 144, 150, 152, 165, 186, 191, 195, 203, 220, 226, 234, 248, 254, 261, 291, 302, 324, 329, 352, 353, 367, 375, 381, 391, 415, 432, 468, 483, 520, 532, 723, 735, 768, 775, 816, 821, 876, 905]}, "(0, ζ, 0)": {"ζ = 0": [0, 0, 0, 61, 86, 110, 113, 114, 119, 133, 135, 147, 165, 174, 184, 191, 204, 210, 226, 229, 234, 242, 255, 271, 290, 307, 322, 337, 355, 357, 373, 379, 383, 387, 395, 415, 436, 462, 561, 575, 727, 748, 748, 799, 809, 839, 862, 875], "ζ = 1/4*": [27, 35, 52, 61, 82, 104, 113, 116, 122, 132, 144, 150, 168, 171, 182, 192, 193, 205, 212, 228, 240, 247, 253, 270, 290, 303, 327, 335, 348, 360, 373, 377, 392, 394, 398, 415, 435, 461, 559, 570, 724, 745, 751, 802, 808, 840, 862, 875], "ζ = 1/2": [42, 59, 59, 72, 77, 109, 113, 117, 129, 131, 137, 164, 167, 168, 174, 184, 192, 199, 216, 222, 240, 247, 250, 263, 301, 302, 327, 329, 343, 361, 375, 389, 395, 398, 400, 413, 430, 460, 556, 566, 721, 743, 752, 806, 807, 841, 862, 875]}, "(0, 0, ζ)": {"ζ = 0": [0, 0, 0, 61, 86, 102, 113, 119, 120, 133, 135, 147, 162, 174, 184, 201, 204, 217, 226, 234, 235, 250, 255, 260, 297, 307, 320, 337, 355, 357, 372, 379, 382, 387, 401, 415, 462, 463, 510, 561, 727, 748, 768, 799, 809, 850, 862, 884], "ζ = 1/4*": [22, 38, 53, 71, 88, 100, 108, 116, 121, 126, 138, 147, 163, 175, 184, 198, 211, 214, 218, 236, 240, 255, 258, 269, 293, 306, 323, 334, 350, 354, 364, 373, 381, 400, 407, 417, 458, 463, 510, 561, 728, 742, 777, 799, 808, 853, 862, 885], "ζ = 1/2": [47, 48, 62, 84, 94, 101, 106, 112, 124, 124, 137, 145, 163, 170, 179, 197, 213, 214, 224, 235, 252, 253, 256, 268, 294, 319, 321, 331, 342, 351, 357, 372, 384, 403, 415, 418, 457, 461, 510, 561, 733, 734, 788, 792, 811, 855, 862, 885]}}, "density_of_states": {"bin_width_cm-1": 50, "percent_of_modes": [2, 9, 14, 9, 12, 7, 8, 11, 5, 3, 3, 1, 0, 0, 4, 4, 4, 4, 0]}, "mean_frequency_cm-1": 344, "mean_frequency_by_element_cm-1": {"Bi": 106, "Mn": 187, "V": 412, "O": 409}, "debye_temperature_of_the_mean_frequency_K": 660, "widest_gap_cm-1": 145, "branch_groups": [{"branches": 38, "range_cm-1": [0, 483], "kinetic_energy_percent": {"O": 58, "Mn": 16, "Bi": 16, "V": 10}}, {"branches": 2, "range_cm-1": [504, 575], "kinetic_energy_percent": {"O": 94}}, {"branches": 8, "range_cm-1": [720, 906], "kinetic_energy_percent": {"O": 75, "V": 25}}], "zero_point_energy_meV_per_atom": 64.0, "vibrational_free_energy_meV_per_atom": {"50 K": 64, "100 K": 61, "200 K": 50, "298 K": 31, "600 K": -65, "1000 K": -247}, "vibrational_entropy_J_per_K_mol_atoms": {"50 K": 2.1, "100 K": 6.6, "200 K": 15.3, "298 K": 22.4, "600 K": 37.4, "1000 K": 49.5}, "isochoric_heat_capacity_J_per_K_mol_atoms": {"50 K": 4.0, "100 K": 9.3, "200 K": 16.0, "298 K": 19.3, "600 K": 23.1, "1000 K": 24.2}, "isochoric_specific_heat_at_298_K_J_per_g_K": 0.392, "mean_on_site_force_constant_N_per_m": {"Bi": 216, "Mn": 133, "V": 760, "O": 207}, "rms_displacement_along_one_axis_at_298_K_Å": null, "rms_displacement_along_one_axis_at_0_K_Å": null, "rms_displacement_by_axis_at_298_K_Å": null}, "structure": {"cell": {"a": 5.371, "b": 6.926, "c": 7.005, "alpha": 109.93, "beta": 107.81, "gamma": 96.54}, "sites": [["Bi", "2i", 0.0987, 0.2582, 0.0351], ["Mn", "2i", 0.3275, 0.868, 0.7252], ["V", "2i", 0.341, 0.3195, 0.6152], ["O", "2i", 0.0916, 0.2828, 0.3714], ["O", "2i", 0.2229, 0.1602, 0.7293], ["O", "2i", 0.2636, 0.9994, 0.0506], ["O", "2i", 0.3818, 0.7438, 0.4253], ["O", "2i", 0.4311, 0.5851, 0.7892]], "relaxed_in": "r²SCAN+U (U = 1.7 eV on Mn and 1 eV on V)", "starting_structure": "a calculated one from the Materials Project"}, "ground_state": {"method": "r²SCAN+U", "program": "dft", "energy_above_hull_meV_per_atom": 0, "magnetic_order": "antiferromagnetic"}, "notes_on_the_results": {"notes": ["No mode is imaginary at the wavevectors that were calculated. Between them the interpolation dips to 8i cm⁻¹ in a few modes, which is probably its own error.", "The zone's boundary is listed only where a wave doubles the cell. The softest mode there has 63% of its kinetic energy on Bi, 14% on O and 14% on Mn.", "The displacements are unsettled and may be far off, and the sums at 50 to 200 K are less sure than the rest, since they rest on the longest waves, which the interpolation makes too soft.", "The forces are those of its calculated antiferromagnetic order at 0 K.", "The dispersion's lines are in the reciprocal axes of the conventional cell, and run from Γ up to the wave that doubles the primitive cell. A point with * is interpolated, which is least sure for the lowest branches, and can make a real mode imaginary. At ζ = 0 the longitudinal modes have their shift for that direction. Here the interpolation may well make the lowest modes too soft."]}, "run_times": {"this_property": ["r²SCAN+U single point, 217 runs (spin-polarised): from 32 s (32 atoms, 64 k-points) to 6.3 min (64 atoms, 32 k-points) on 16 vCPUs, summing to 6.0 h.", "PBEsol+U single point, 2 runs (32 atoms, spin-polarised): 42 s (3×3×3 k-mesh) and 91 s (96 k-points) on 4 vCPUs (Intel Xeon).", "PBEsol+U relaxation (32 atoms, 3×3×3 k-mesh, spin-polarised, 6 steps): 44 s on 4 vCPUs (AMD EPYC 9R45).", "PBEsol+U single point with band energies (32 atoms, 96 k-points, bands at 104 k-points, spin-polarised): 54 s on 16 vCPUs (AMD EPYC).", "PBEsol+U single point with band energies (32 atoms, 96 k-points, bands at 22 k-points, spin-polarised): 2.2 min on 4 vCPUs (Intel Xeon 6975P-C).", "PBEsol+U DFPT permittivity and Born charges with their ground state (32 atoms, 36 k-points, 4×4×4 k-mesh for the field's response in a reduced basis, spin-polarised): 11 min on 16 vCPUs (AMD EPYC).", "phonopy, phonon spectrum and thermal properties from given force constants (16 atoms): 8 s on 4 vCPUs (AMD EPYC).", "phonopy, phonon density of states from given force constants (16 atoms): 4 s on 4 vCPUs (AMD EPYC).", "phonopy, phonon dispersion from given force constants (16 atoms): 1 s on 4 vCPUs (AMD EPYC).", "Together these used 100 vCPU-hours."]}}